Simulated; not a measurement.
{"formula": "KSn2(PO4)3", "space_group": "R-3", "property": "lattice thermal conductivity", "of": {"temperature_K": 600}, "method": {"name": "the phonons' Boltzmann equation with three-phonon, four-phonon and isotope scattering, and wave-like tunnelling between branches, on forces from r²SCAN", "program": "The DFT code, phono3py 4.13 and FourPhonon 1.3, with our own scripts for the force constants", "known_error": "In our test of r²SCAN near 300 K on 7 crystals with such strongly damped phonons, it was typically a factor of 1.4 from the measured value, and mostly too low."}, "notes": ["The conductivity is a mean over directions, for the perfect lattice as it is at 0 K, whether or not that survives to this temperature.", "The force constants were fitted to the forces in 48 randomly displaced supercells, with Born charges found by perturbation theory with r²SCAN.", "The strongest bonds set the cubic forces' share, which says little of a loosely held atom.", "The carriers' medians are weighted by the heat that each mode carries, and that of the free path needn't be the product of the other two. These medians follow whichever modes still carry the heat, so more scattering can raise them.", "Branches are counted from the lowest at each wavevector.", "The phonons' mesh has 225 wavevectors, and a listed mode's share of the heat is that of all its equivalent wavevectors together. The modes nearest Γ also stand for the longer waves that the mesh misses, so their shares, and those of the lowest frequencies, depend on the mesh. The four-phonon rates are sampled at random, so the lifetime and share of a mode that is scattered mostly that way can be far off.", "Tunnelling between branches is in the conductivity, and is left out of the shares of the heat and of the medians.", "An element's sites are numbered in the order in which the structure lists them.", "Wavevectors q are in the reciprocal axes of the conventional cell.", "The values leave out spin–orbit coupling.", "The remaining notes are on the crystal's structure and ground state.", "The gap in r²SCAN is typically 20 to 30% too narrow, by our tests."], "caution": "Some of these results are doubtful; see the notes after them.", "structure": {"cell": {"a": 8.362, "c": 23.667}, "sites": [["K", "3a", 0, 0, 0], ["K", "3b", 0, 0, 0.5], ["Sn", "6c", 0, 0, 0.1478], ["Sn", "6c", 0, 0, 0.3462], ["P", "18f", 0.0002, 0.29, 0.2505], ["O", "18f", 0.0261, 0.2134, 0.1947], ["O", "18f", 0.032, 0.8298, 0.0926], ["O", "18f", 0.0762, 0.8582, 0.3995], ["O", "18f", 0.085, 0.8556, 0.7025]], "relaxed_in": "r²SCAN", "starting_structure": "a measured one from the Crystallography Open Database"}, "values": {"conductivity_W_per_m_K": 1.1, "conductivity_by_axis_W_per_m_K": {"a": 1.1, "b": 1.1, "c": 1.1}, "isotopically_pure_conductivity_W_per_m_K": 1.1, "conductivity_in_100_nm_grains_W_per_m_K": 1.1, "frequency_below_which_heat_is_carried_in_100_nm_grains_cm-1": {"50%": 54, "90%": 300}, "percent_of_heat_by_the_lowest_three_branches_in_100_nm_grains": 55, "lattice_thermal_diffusivity_mm2_per_s": 0.41, "isochoric_heat_capacity_MJ_per_m3_K": 2.7, "heat_carriers": {"median_free_path_nm": 7.0, "median_speed_km_per_s": 2.9, "median_lifetime_ps": 2.4, "percent_of_heat_capacity_that_carries_half_the_heat": 0.29}, "frequency_below_which_heat_is_carried_cm-1": {"50%": 46, "90%": 259}, "percent_of_heat_by_frequency_cm-1": {"0 to 50": 54, "50 to 100": 18, "100 to 150": 9, "150 to 200": 4, "200 to 250": 3, "250 to 300": 2, "300 to 350": 3, "350 to 400": 2, "over 400": 4}, "percent_of_heat_by_branch": {"1": 23, "2": 21, "3": 15, "4": 4, "5": 2, "6": 2, "7 to 108": 34}, "modes_that_carry_the_most_heat": [{"branch": 3, "at": "q = (1/5, 0, 0)", "equivalent_wavevectors": 6, "frequency_cm-1": 46, "speed_km_per_s": 4.6, "lifetime_ps": 2.9, "percent_of_heat": 6.9}, {"branch": 2, "at": "q = (0, 1/5, 1/3)", "equivalent_wavevectors": 6, "frequency_cm-1": 34, "speed_km_per_s": 3.2, "lifetime_ps": 7.0, "percent_of_heat": 6.6}, {"branch": 1, "at": "q = (1/5, 0, 0)", "equivalent_wavevectors": 6, "frequency_cm-1": 32, "speed_km_per_s": 3.4, "lifetime_ps": 4.7, "percent_of_heat": 6.0}, {"branch": 1, "at": "q = (0, 1/5, 1/3)", "equivalent_wavevectors": 6, "frequency_cm-1": 33, "speed_km_per_s": 3.1, "lifetime_ps": 6.2, "percent_of_heat": 5.6}, {"branch": 2, "at": "q = (1/5, 0, 0)", "equivalent_wavevectors": 6, "frequency_cm-1": 36, "speed_km_per_s": 3.8, "lifetime_ps": 3.0, "percent_of_heat": 4.8}, {"branch": 2, "at": "q = (1/5, 0, 1/3)", "equivalent_wavevectors": 6, "frequency_cm-1": 38, "speed_km_per_s": 3.3, "lifetime_ps": 4.4, "percent_of_heat": 4.4}, {"branch": 3, "at": "q = (0, 0, 1/3)", "equivalent_wavevectors": 2, "frequency_cm-1": 30, "speed_km_per_s": 6.2, "lifetime_ps": 6.5, "percent_of_heat": 4.1}, {"branch": 1, "at": "q = (1/5, 0, 1/3)", "equivalent_wavevectors": 6, "frequency_cm-1": 35, "speed_km_per_s": 3.5, "lifetime_ps": 3.1, "percent_of_heat": 3.5}], "heat_capacity_weighted_anharmonic_linewidth_percent_of_frequency": 7.6, "that_linewidth_without_four_phonon_scattering_percent": 4.5, "cubic_forces_at_classical_thermal_displacements_percent_of_harmonic": 18, "four_phonon_percent_of_heat_carrying_phonons_scattering": 43, "tunnelling_percent_of_conductivity": 61}, "ground_state": {"method": "r²SCAN", "program": "dft", "energy_above_hull_meV_per_atom": 0, "magnetic_order": "none"}, "notes_on_the_results": {"notes": ["The conductivity would be 39% higher without four-phonon scattering, and unchanged in the relaxation-time approximation.", "Our own correction for the longest sound waves, which phono3py's mesh samples poorly, gives 6% of the conductivity.", "The grains' walls are taken to scatter every phonon. The conductivity in grains includes 0.69 W/(m K) of tunnelling, which was calculated again with the walls' scattering added to the modes' widths.", "Tunnelling isn't calculated again for the mean values without four-phonon scattering and with one isotope of each element, but is held at 0.68 W/(m K).", "By the fitted force constants, the lowest optical mode at Γ is 60 cm⁻¹, moving the atoms mostly perpendicular to c, with 92% of its kinetic energy on K (87% on K2); and the lowest mode of the waves that double the cell, at q = (0, 0, 3/2), is 42 cm⁻¹, moving the atoms mostly perpendicular to c, with 70% of its kinetic energy on K (70% on K2) and 23% on O. A mode can be low because its atoms are heavy, so these shares needn't show which atom is held most loosely.", "At 600 K its phonons are strongly damped. Heat then also shifts their frequencies, which is left out, and can change the value by a third or more.", "A separate calculation of its harmonic spectrum, by frozen waves, found no imaginary mode at its own wavevectors."]}, "run_times": {"this_property": ["Drawing of randomly displaced supercells: 4 s on 4 vCPUs (Intel Xeon).", "r²SCAN single point, 52 runs: from 6 s (108 atoms, 2 k-points) to 51 s (180 atoms, 4 k-points) on 16 vCPUs (AMD EPYC), summing to 17 min.", "r²SCAN DFPT permittivity and Born charges with their ground state (36 atoms, 25 k-points, further k-points of its own for the field's response): 24 s on 16 vCPUs (AMD EPYC).", "phono3py and FourPhonon, phonon Boltzmann transport with three-phonon scattering and randomly sampled four-phonon processes, after a fit of force constants to given forces (36 atoms, 225 three-phonon q-points): 12 min on 16 vCPUs (AMD EPYC).", "Together these used 8.0 vCPU-hours."]}}